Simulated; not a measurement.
{"formula": "Zr3FeCo8", "space_group": "R3m", "property": "relaxed structure and formation energy", "method": {"name": "r²SCAN", "program": "dft", "known_error": "On magnetic metals in our tests, it missed measured formation enthalpies by 0.08 eV per atom and volumes by 2% on average. Its competing phases and elements may have used any of our builds. Put on one zero, their energies agreed within 0.13 meV per atom in nine of ten, but about one magnetic run in fifty ended in another state."}, "notes": ["A learned potential took the relaxation's first steps, and DFT finished it. No distortion of lower symmetry was looked for, except any that an order of spins or orbitals brings, so the crystal may be unstable against one.", "The hull is built from a list of measured and predicted phases of these elements, in the same method. Most of those were relaxed by a learned potential and then loosely by DFT, which in a few left the potential's cell as it was.", "In our tests the cohesive energies of 22 transition metals missed by 0.4 eV per atom on average, and a compound carries its elements' errors in proportion.", "The states at the Fermi level are averaged over about 0.1 eV.", "A label such as Zr1 counts that element's sites, in the structure's order.", "The formation energy is relative to ω-Zr (lower in r²SCAN than its usual form), ferromagnetic bcc Fe and ferromagnetic fcc Co (lower in r²SCAN than its usual form).", "Our list of phases has no other structure of this formula, so none was compared.", "r²SCAN puts the magnetic metals Cr, Fe and Co too low in energy beside many of their compounds, so one that has been made can seem unstable, most of all where that element is among its competing phases. In our tests, the formation energies of CoSb, Co₂P, Zr₂Co, HfCo₂, FeGe, FeSi and Cr₃Si lay about 0.1 to 0.2 eV per atom above measured ones, but those of Pt's alloys with Cr or Fe (CrPt₃, FePt, FePt₃ and Fe₃Pt) lay about as far below.", "r²SCAN can give a metal moments that are too large, or that the real one lacks, and can choose the wrong order."], "structure": {"cell": {"a": 4.836, "c": 23.772}, "sites": [["Zr", "3a", 0, 0, 0], ["Zr", "3a", 0, 0, 0.1279], ["Zr", "3a", 0, 0, 0.5112], ["Fe", "3a", 0, 0, 0.6317], ["Co", "3a", 0, 0, 0.3164], ["Co", "3a", 0, 0, 0.8161], ["Co", "9b", 0.1674, 0.8326, 0.3989], ["Co", "9b", 0.1659, 0.8341, 0.9011]], "relaxed_in": "r²SCAN", "before_relaxation": {"source": "a calculated one, made by putting other elements into a structure from the Materials Project or the Crystallography Open Database and relaxing it with the learned potential PET-OMat", "space_group": "R3m", "cell": {"a": 4.84, "c": 23.726}, "sites": [["Zr", "3a", 0, 0, 0], ["Zr", "3a", 0, 0, 0.1294], ["Zr", "3a", 0, 0, 0.5152], ["Fe", "3a", 0, 0, 0.6363], ["Co", "3a", 0, 0, 0.3178], ["Co", "3a", 0, 0, 0.818], ["Co", "9b", 0.1673, 0.8327, 0.4008], ["Co", "9b", 0.1674, 0.8326, 0.9024]]}}, "values": {"formation_energy_eV_per_atom": -0.179, "energy_above_hull_meV_per_atom": 53, "cohesive_energy_eV_per_atom": 5.14, "band_gap_eV": 0.0, "states_at_fermi_level_per_eV_per_atom": 0.67, "unenhanced_sommerfeld_coefficient_mJ_per_K2_per_mol_of_atoms": 1.58, "density_g_per_cm3": 8.29, "volume_Å3_per_atom": 13.38, "magnetic_order": "ferromagnetic", "kind_of_order_is_decided_in_this_method": true, "net_moment_μB_per_formula_unit": 12.7, "dimensions_of_bonding": 3, "is_polar": true, "nearest_neighbours_Å": {"Co–Co": 2.4, "Zr–Co": 2.73, "Fe–Co": 2.76}, "neighbours": {"Zr1": "12 Co (3 at 2.73, 3 at 2.82 and 6 at 2.88 Å), 3 Fe at 2.91 Å and 1 Zr at 3.04 Å", "Zr2": "12 Co (9 at 2.84 and 3 at 2.89 Å) and 4 Zr (3 at 3.03 and 1 at 3.04 Å)", "Zr3": "12 Co (6 at 2.77, 3 at 2.87 and 3 at 3.02 Å), 1 Fe at 2.86 Å and 3 Zr at 3.03 Å", "Fe": "12 Co (3 at 2.76, 3 at 2.82 and 6 at 2.86 Å) and 4 Zr (1 at 2.86 and 3 at 2.91 Å)", "Co1": "6 Co (3 at 2.40 and 3 at 2.41 Å), 3 Zr at 2.82 Å and 3 Fe at 2.82 Å [icosahedron]", "Co2": "6 Co (3 at 2.43 and 3 at 2.45 Å) and 6 Zr (3 at 2.84 and 3 at 2.87 Å) [icosahedron]", "Co3": "6 Co (3 at 2.41 and 3 at 2.43 Å), 1 Fe at 2.76 Å and 5 Zr (2 at 2.84, 2 at 2.88 and 1 at 3.02 Å) [icosahedron]", "Co4": "6 Co at 2.40 to 2.45 Å, 4 Zr (1 at 2.73, 2 at 2.77 and 1 at 2.89 Å) and 2 Fe at 2.86 Å [icosahedron]"}, "lowest_mixture_of_other_formulas": [{"formula": "Zr6Co23", "space_group": "Fm-3m", "share_of_atoms": 0.569, "formation_energy_eV_per_atom": -0.195, "structure_is_from": "the Materials Project"}, {"formula": "ZrCo", "space_group": "Pm-3m", "share_of_atoms": 0.265, "formation_energy_eV_per_atom": -0.318, "structure_is_from": "the Materials Project"}, {"formula": "FeCo", "space_group": "Pm-3m", "share_of_atoms": 0.167, "formation_energy_eV_per_atom": -0.219, "structure_is_from": "the Materials Project"}], "energy_above_that_mixture_meV_per_atom": 53}, "notes_on_the_results": {"notes": ["The relaxed crystal is itself among the listed phases, one from Alexandria."]}, "run_times": {"relaxation_and_ground_state": ["The learned potential PET-OMat, first guess at the structure, which DFT may not use (12 atoms): 8 s on 4 vCPUs (Intel Xeon).", "r²SCAN single point, 2 runs (12 atoms, spin-polarised): 60 s (64 k-points) and 74 s (256 k-points, light settings) on 4 vCPUs (Intel Xeon 6975P-C).", "r²SCAN single point, 3 runs (spin-polarised, light settings): from 30 s to 6.4 min (both of those: 24 atoms, 128 k-points) on 16 vCPUs (AMD EPYC), summing to 9.1 min.", "r²SCAN single point (12 atoms, 256 k-points, spin-polarised, light settings): 46 s on one H100 GPU.", "r²SCAN relaxation (12 atoms, 256 k-points, spin-polarised, 5 steps): 5.1 min on 4 vCPUs (AMD EPYC 7571).", "r²SCAN relaxation (24 atoms, 128 k-points, spin-polarised, 8 steps): 6 s on one H100 GPU.", "r²SCAN relaxation (24 atoms, 128 k-points, spin-polarised, 8 steps): 60 s on 16 vCPUs (AMD EPYC).", "r²SCAN single point, 21 runs: from 13 s (12 atoms, 256 k-points, light settings) to 3.4 min (24 atoms, 392 k-points, spin-polarised) on 4 vCPUs, summing to 21 min.", "r²SCAN single point, 11 runs (spin-polarised): from 17 s to 35 s (both of those: 24 atoms, 128 k-points, light settings) on 16 vCPUs, summing to 4.5 min.", "r²SCAN single point (24 atoms, 128 k-points, spin-polarised, light settings): 5 s on one H100 GPU.", "r²SCAN single point, with its SCF unconverged, 3 runs (spin-polarised, light settings): from 4.9 min (12 atoms, 256 k-points) to 18 min (24 atoms, 128 k-points) on 4 vCPUs, summing to 33 min.", "r²SCAN relaxation, with its SCF unconverged (12 atoms, 256 k-points, spin-polarised): 60 s on 16 vCPUs (AMD EPYC).", "r²SCAN relaxation (12 atoms, 256 k-points, spin-polarised, 9 steps): 13 min on 16 vCPUs (AMD EPYC).", "r²SCAN single point with band energies (12 atoms, 784 k-points, bands at 154 k-points, spin-polarised): 4.8 min on 4 vCPUs (Intel Xeon).", "Together these used 12 vCPU-hours and 56 s of an H100."]}}